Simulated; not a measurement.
{"formula": "K4SnO3", "space_group": "Pbca", "property": "orbital make-up of the electronic states", "method": {"name": "r²SCAN, with Löwdin's projections of the states", "program": "our DFT code", "known_error": "In our tests on 61 crystals, our DFT code and VASP agreed within 0.05 eV on a centre and 1 point on a share nine times in ten, but another choice of orbitals often changes a share by 10 to 60% of itself, and typically moves a centre by 0.1 eV, or by 0.3 for an early metal's d and 0.7 for a metal's p."}, "notes": ["Our DFT code projects the states on free atoms' orbitals, made orthogonal by Löwdin's method, and our own script averages over energy, so counts and shares are approximate.", "A shell's centre is the mean energy of the middle 80% of its filled states, over all its element's atoms, and its marks are the means around their 10% and 90% points. Its count includes its share of the bonds, so a formally empty shell has one too.", "What a shell has below the lowest energy that is counted, as in the 2s bands of N, O and F, is left out, so its count can be short.", "Energies are from the valence-band top, and states are counted down to −12 eV, or −17 for K 3p and Sn 5s. A shell may have gaps between its marks, so its centre is a mean and needn't be a level. Weight in a distant band can pull a mark far out, and the centre too.", "The shares of the highest filled and the lowest empty state are means over any states that are degenerate with them. Those within 0.3 eV can differ, since a flatter band nearby can outweigh that state.", "These states are calculated without spin–orbit coupling, which would split Sn 5p.", "The remaining notes are on the crystal's structure and ground state.", "The gap in r²SCAN is typically 20 to 30% too narrow, by our tests."], "caution": "Some of these results are doubtful; see the notes after them.", "structure": {"cell": {"a": 6.475, "b": 11.212, "c": 18.892}, "sites": [["K", "8c", 0.0455, 0.1121, 0.2032], ["K", "8c", 0.1243, 0.6759, 0.6552], ["K", "8c", 0.2261, 0.1892, 0.4438], ["K", "8c", 0.2416, 0.0563, 0.0362], ["Sn", "8c", 0.1088, 0.5685, 0.8507], ["O", "8c", 0.041, 0.5928, 0.1559], ["O", "8c", 0.0439, 0.149, 0.5668], ["O", "8c", 0.1254, 0.0191, 0.9017]], "relaxed_in": "r²SCAN", "starting_structure": "a calculated one from the Materials Project"}, "values": {"filled_shells": {"K 3p": {"electrons_per_atom": 5.9, "centre_eV": -13.9, "lower_mark_eV": -14.4, "upper_mark_eV": -13.4}, "Sn 5s": {"electrons_per_atom": 1.2, "centre_eV": -5.1, "lower_mark_eV": -6.0, "upper_mark_eV": -0.3}, "Sn 5p": {"electrons_per_atom": 1.5, "centre_eV": -2.35, "lower_mark_eV": -3.1, "upper_mark_eV": -0.3}, "O 2p": {"electrons_per_atom": 5.2, "centre_eV": -1.99, "lower_mark_eV": -3.6, "upper_mark_eV": -1.1}}, "shares_within_0.3_eV_of_the_valence_band_top_percent": {"O 2p": 50, "Sn 5p": 22, "Sn 5s": 16, "the rest": 12}, "shares_within_0.3_eV_of_the_conduction_band_bottom_percent": {"Sn 5p": 23, "O 2p": 13, "Sn 5s": 1, "the rest": 63}, "shares_of_the_highest_filled_state_percent": {"O 2p": 52, "Sn 5p": 21, "Sn 5s": 17, "the rest": 10}, "shares_of_the_lowest_empty_state_percent": {"Sn 5p": 19, "O 2p": 15, "Sn 5s": 1, "the rest": 65}}, "ground_state": {"method": "r²SCAN", "program": "our DFT code", "energy_above_hull_meV_per_atom": 0, "magnetic_order": "none"}, "notes_on_the_results": {"notes": ["The highest energy at which K 3p holds most of the states is −13.34 eV, and the next band begins 7.30 eV above that.", "The rest of the states lies in shells that aren't named, such as most elements' outer s, or in no orbital, as between the atoms. At the conduction-band bottom it is so large that the named shells are a poor description. Most metals' empty p shells aren't projected on, so their neighbours' counts and shares take in part of that weight."]}, "run_times": {"this_property": ["Our DFT code, r²SCAN single point with density of states (64 atoms, 36 k-points, 135-point k-mesh for the density of states): 3.2 min on 16 vCPUs (AMD EPYC)."]}}